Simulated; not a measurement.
{"formula": "BaCaMg2Si2", "space_group": "P-3m1", "property": "Bader charges", "method": {"name": "r²SCAN, with Bader's analysis of the density", "program": "our DFT code", "known_error": "In our tests on over 100 crystals, our DFT code's and VASP's mean charges of an element differed by 0.01 e in the median, and by about 0.3 e at most, in perchlorates, where our DFT code's match a calculation with all the electrons."}, "notes": ["A Bader charge is not an oxidation state: in a salt it's usually smaller, and in an alloy it also counts how the atoms share the space.", "Our own script averages the atoms' charges, and gives any maximum of the density on a bond between two like atoms of a non-metal or metalloid to those atoms.", "Electrons between the atoms, as in an electride, count as an atom's unless the density has a maximum there."], "values": {"mean_charges_e": {"Ba": 1.24, "Ca": 1.28, "Mg": 1.43, "Si": -2.69}, "mean_basin_volumes_Å3": {"Ba": 30.8, "Ca": 14.5, "Mg": 8.4, "Si": 47.2}}, "structure": {"cell": {"a": 4.704, "c": 8.171}, "sites": [["Ba", "1a", 0, 0, 0], ["Ca", "1b", 0, 0, 0.5], ["Mg", "2d", "1/3", "2/3", 0.3237], ["Si", "2d", "1/3", "2/3", 0.7121]], "relaxed_in": "r²SCAN", "starting_structure": "a calculated one from the Alexandria database"}, "ground_state": {"method": "r²SCAN", "program": "our DFT code", "energy_above_hull_meV_per_atom": 65, "magnetic_order": "none"}, "run_times": {"this_property": ["Our DFT code, r²SCAN single point with Bader charges (6 atoms, 648 k-points): 11 s on 4 vCPUs (AMD EPYC)."]}}